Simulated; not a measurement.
{"property": "capture of carriers at a defect's level", "host": "bulk hexagonal BN", "formula": "BN", "space_group": "P6_3/mmc", "defect": "C on a site of B", "symbol": "C_B", "level": "(0/-1)", "series": ["Capture at the levels of C_B in bulk hexagonal BN", "Capture at the (0/-1) level of C_B in bulk hexagonal BN, alone and with a neighbouring defect", "Capture at the (0/-1) level of defects on a site of B in bulk hexagonal BN", "Capture at the (0/-1) level of C on a cation's site, in several hosts"], "method": "Every value is calculated by DFT, and not measured, in our plane-wave PAW DFT code. Each is under its method's name: the screened hybrid HSE06; DD-r²SCAN, which is r²SCAN with a share of 1/ε∞ = 0.262 of unscreened exact exchange; the middle-range hybrid HISS; or plain r²SCAN, whose gap is too narrow. The cell has 168 sites, on the measured lattice (Wyckoff, Crystal Structures, volume 1, 1963), with one mean-value k-point and smooth cutoffs centred on 480 eV (HSE06 and HISS) and 510 eV (DD-r²SCAN and r²SCAN). Each charge's start came from a search of many sites, shapes and spins in r²SCAN and HSE06, on an earlier build. HSE06 relaxed those starts. To find two states that a downhill path joins, one charge's structure is then given the other charge and relaxed. Each method relaxed both states at those spins, and followed each along the line through the minima, with closed shells kept unpolarised. Lower electronic states were searched for at both minima's structures, and not at the other points. The points take a looser SCF tolerance than the default, which moved a test's energy by under 0.2 meV. Where the carrier leaves its orbital on the defect, the difference of the two curves is extended as a straight line. Levels have Kumagai and Oba's correction (Phys. Rev. B 89, 195205), and count from that method's own band edges. The ions beyond the cell are added, as a second vibration that a point charge displaces, to the relaxation energies, Huang–Rhys factors, light, barriers and cross-sections. Cross-sections follow Alkauskas, Yan and Van de Walle (Phys. Rev. B 90, 075202), on each method's anharmonic curves. All take HSE06's electron–phonon coupling with the bands within 26 meV of the edge, uncorrected for the cell's charge, and a point charge's Sommerfeld factor at HSE06's harmonic mean mass. That analysis is by our own code. There is no spin–orbit coupling, dispersion term, vibrational entropy or narrowing of the gap by vibrations.", "lab_check": {"result": "This kind missed most of the marks that were set before it was compared with measurements. Only its levels passed. The figures are HSE06's, mostly for Si, Ge and GaN, and no gate oxide or silicon nitride was checked.", "levels": "Passed in HSE06 and DD-r²SCAN, and missed in the other two. 55 of 57 were found, and missed by 0.13 eV on average (10% of the gap), and by up to 0.67. DD-r²SCAN's missed by 0.13, HISS's by 0.18 and r²SCAN's by 0.28. Differences within a host missed by 0.14 eV, which is 90% of their mean size, though those over 0.2 eV had the right sign in 93% of pairs. The only three in oxides (Ga₂O₃ and ZnO) were all about 0.4 eV too shallow (34 to 71% of their depth). HSE06's gaps of GaN and AlN are 8% too narrow, and the other hybrids' 5 to 16% too wide. Oxides' gaps may be further off.", "relaxation_energies": "Missed. 20 were too large by 0.17 eV on average (53% of the measured mean), as an offset and not a factor, and the other hybrids' were larger still. In GaN about 0.07 eV of that comes from how the measured ones are defined. Changes within a host were good to 28%, and those over 0.1 eV had the right sign in 96% of pairs. Ten phonon energies were 37% too low, largely as they leave out the ions beyond the cell.", "light": "Missed. All 16 energies were too low, by 0.45 eV on average (17%; DD-r²SCAN's missed by 12% and HISS's by 11%) and by up to 1.3 in ZnO, though changes over 0.2 eV within a host all had the right sign. Ten widths in GaN were within 11% on average, but their order was unreliable.", "cross_sections": "Missed badly. 30 of 44 got a value. The 16 that release under three times their relaxation energy were off by a median factor of 10, and by up to 10⁵. The other 14 were off by a median factor of about 6,000, and by up to 10¹⁰ or more, nearly all too low, as were all 7 at attractive centres.", "barriers": "Missed. The cross-sections' own had a value for only 11, which missed by 0.02 eV on average, or as much as their size. Of the 16 classical barriers on the curves, 8 were under 0.1 eV, and the rest were 0.12 to 2.3 eV. So a high barrier or a small cross-section here doesn't show that the real capture is slow."}, "known_error": "A random sample, of 69 levels of 25 defects, was repeated in HSE06 in a cell about twice as large, at one k-point. In gaps over 2 eV the levels moved by 0.3% of the gap on average, the relaxation energies by 1.5% of their mean and the barriers by 5% of theirs. In narrower gaps those were 1.3%, 7% and 27%, the last mostly in a few cases. Cross-sections typically moved under twofold, but at worst by over 10⁵ (in Ge). By the later, fuller set of those repeats, about one in nine distances between the minima, and one in seven Huang–Rhys factors, moved by 10% or more. Searching 26 crossings in all coordinates changed their barriers by about 20% of their mean, and lowered 5 by over 0.1 eV. In a small cell, VASP's HSE06 repeated 172 sums of the two relaxation energies to 0.3% of their mean in the wider gaps, and to 0.5% in the narrower. In one more it ended in another electronic state, and was 55% higher. A barrier that rests on an extended curve is rough. Searching 61 defects again, with three times the random moves, found a lower state at 7 of their 183 stable charges (4%).", "definitions": "Q is the mass-weighted distance along the straight line from the higher charge's minimum (x = 0) to the lower's (x = 1). A charge's relaxation energy is its energy at the other's structure above its own minimum. Its phonon energy is from the cell's curvature along Q about that minimum, and its Huang–Rhys factor counts the phonons in its relaxation. A barrier on the curves is the least classical energy at which the two states meet, with the carrier at its band's edge. Tunnelling or a crossing off the line can make a real activation energy far lower, and a repulsive centre's field adds to it. Marcus's is (released − λ)²/4λ, for the mean relaxation energy λ, where the two are within twofold. A capture is inverted if it releases more than the final charge's relaxation energy. Light's energies are vertical ones, between the level and that band's edge. They're given where they lie in the gap and both charges keep the carrier on the defect, and don't show that it glows. A width is at half height, for a Gaussian. It takes one vibration along the line for all those in the cell, and so is narrower than they would give wherever soft and stiff ones both take part. A cross-section is for direct capture by many phonons alone, into one final structure, and is the coefficient over √(3kT/m), with the density-of-states mass. It leaves out capture through excited or hydrogen-like states, other vibrations, Auger capture and light, so a real one can be far larger. The carrier is taken to be in its band, though many oxides trap holes by themselves. A host's atom between the sites, with an empty site beside it, has sometimes just swung aside by about 1 Å, with its bonds whole. A small v is a vacancy.", "band_gap_eV": {"HSE06": 5.54, "DD-r²SCAN": 6.74, "HISS": 6.26, "r²SCAN": 4.79}, "level_above_valence_band_eV": {"HSE06": 5.38, "DD-r²SCAN": 6.12, "HISS": 6.01, "r²SCAN": 4.78}, "distance_between_the_minima_u½Å": {"HSE06": 1.74, "DD-r²SCAN": 1.66, "HISS": 1.63, "r²SCAN": 1.81}, "longest_move_of_an_atom_Å": {"HSE06": 0.36, "DD-r²SCAN": 0.33, "HISS": 0.33, "r²SCAN": 0.36}, "part_of_each_relaxation_energy_from_ions_beyond_the_cell_eV": 0.12, "states": [{"charge": 0, "net_spin_μB": 1, "structure_in_HSE06": "One C lies on a 3-fold site of B, with 3 N at 1.41 Å.", "relaxation_energy_eV": {"HSE06": 0.89, "DD-r²SCAN": 1.03, "HISS": 1.01, "r²SCAN": 0.86}, "phonon_energy_meV": {"HSE06": 28, "DD-r²SCAN": 37, "HISS": 36, "r²SCAN": 27}, "Huang_Rhys_factor": {"HSE06": 28.0, "DD-r²SCAN": 25.0, "HISS": 26.0, "r²SCAN": 28.0}}, {"charge": -1, "net_spin_μB": 0, "structure_in_HSE06": "One C lies 0.48 Å from a 3-fold site of B, with 3 N at 1.48 Å.", "relaxation_energy_eV": {"HSE06": 0.53, "DD-r²SCAN": 0.67, "HISS": 0.65, "r²SCAN": 0.5}, "phonon_energy_meV": {"HSE06": 49, "DD-r²SCAN": 55, "HISS": 56, "r²SCAN": 45}, "Huang_Rhys_factor": {"HSE06": 9.0, "DD-r²SCAN": 11.0, "HISS": 10.0, "r²SCAN": 9.1}}], "electron_capture": {"reaction": "C_B(0) + e⁻ → C_B(-1)", "centre": "neutral", "energy_released_eV": {"HSE06": 0.16, "DD-r²SCAN": 0.62, "HISS": 0.25, "r²SCAN": 0.01}, "barrier_on_the_curves_eV": {"DD-r²SCAN": 0.0, "HISS": 0.09}, "Marcus's_barrier_eV": {"HSE06": 0.11, "DD-r²SCAN": 0.02, "HISS": 0.1, "r²SCAN": 0.17}, "absorbed_light_that_frees_the_carrier_eV": {"HSE06": 1.05, "DD-r²SCAN": 1.64, "HISS": 1.26, "r²SCAN": 0.87}, "doubts_on_the_cross_section": "A value over 3.6e-14 cm² passes what s-wave scattering allows at 300 K, so it only shows that the capture is very fast.", "direct_multiphonon_cross_section_at_300_K_cm²": {"HSE06": 2.2e-15, "DD-r²SCAN": 1e-13, "HISS": 2.8e-15, "r²SCAN": 1e-16}, "its_range_among_the_hybrids_in_decades": 1.7, "in_HSE06": {"coupling_eV_per_u½Å": 0.1, "coupling_taken_at": "C_B(-1)", "Sommerfeld_factor_at_300_K": 1.0, "coefficient_at_300_K_cm³_per_s": 2.4e-08, "cross_section_cm²": {"150 K": 1.1e-15, "450 K": 3e-15}, "its_activation_energy_near_300_K_eV": 0.02}}, "hole_capture": {"reaction": "C_B(-1) + h⁺ → C_B(0)", "centre": "attractive", "energy_released_eV": {"HSE06": 5.38, "DD-r²SCAN": 6.12, "HISS": 6.01, "r²SCAN": 4.78}, "barrier_rests_on_an_extended_curve_in": "r²SCAN", "barrier_on_the_curves_eV": {"HSE06": "over 2.5", "DD-r²SCAN": "over 2.5", "HISS": "over 2.5", "r²SCAN": "over 2.5"}, "Marcus's_barrier_eV": {"HSE06": "over 2.5", "DD-r²SCAN": "over 2.5", "HISS": "over 2.5", "r²SCAN": "over 2.5"}, "emitted_light_eV": {"HSE06": 4.5, "DD-r²SCAN": 5.09, "HISS": 5.0, "r²SCAN": 3.92}, "its_width_at_0_K_eV": {"HSE06": 0.65, "DD-r²SCAN": 0.7, "HISS": 0.7, "r²SCAN": 0.63}, "doubts_on_the_cross_section": "In HSE06 the capture releases over three times its relaxation energy, where one vibration gives far too little, and other routes usually take over. An attractive centre often captures much faster through its hydrogen-like states.", "direct_multiphonon_cross_section_at_300_K_cm²": {"HSE06": "under 1e-24", "DD-r²SCAN": "under 1e-24", "HISS": "under 1e-24", "r²SCAN": "under 1e-24"}, "in_HSE06": {"coupling_eV_per_u½Å": 0.0057, "coupling_taken_at": "C_B(0)", "Sommerfeld_factor_at_300_K": 37.0}}, "agreement_between_methods": {"the_level_lies": {"in the gap's upper half": "HSE06, DD-r²SCAN, HISS and r²SCAN"}, "the_lower_barrier_on_the_curves_is": {"the electron's": "HSE06, DD-r²SCAN, HISS and r²SCAN"}, "the_electron's_capture_is": {"not inverted": "HSE06, DD-r²SCAN, HISS and r²SCAN"}, "the_hole's_capture_is": {"inverted": "HSE06, DD-r²SCAN, HISS and r²SCAN"}, "range_of_λ_among_the_hybrids_as_percent_of_its_mean": 18}, "atoms_in_HSE06": {"orbital_that_takes_the_carrier": "By Löwdin's projections at x = 0.5 and one k-point, which can make like atoms differ, it has 53% on C1 (mostly p), and 4% on the half of the atoms that is furthest from the defect.", "bonds_and_near_distances_that_change_most_Å_from_0_to_-1": ["N3–C1 1.410 → 1.483", "N2–C1 1.409 → 1.481", "N1–C1 1.409 → 1.481", "B2–N2 1.452 → 1.429", "N1–B1 1.452 → 1.429", "B3–N3 1.452 → 1.431"], "columns": "atom | place at x = 0, in Å from the defect's middle | move to x = 1, in Å | moments at x = 0 and 1, in μB | Bader charges likewise", "nearest_atoms": ["C1 | 0.00 0.00 0.00 | 0.00 0.00 0.36 | 0.46 0.00 | 1.17 0.74", "N1 | 1.22 -0.70 -0.11 | 0.00 0.00 0.01 | 0.07 0.00 | -1.89 -1.95", "N2 | -1.22 -0.70 -0.11 | 0.00 0.00 0.01 | 0.07 0.00 | -1.89 -1.95", "N3 | 0.00 1.41 -0.11 | 0.00 0.00 0.01 | 0.07 0.00 | -1.89 -1.95", "B1 | 2.49 0.00 -0.12 | -0.02 -0.01 -0.02 | 0.03 0.00 | 2.27 2.26", "B2 | -2.49 0.00 -0.12 | 0.02 -0.01 -0.02 | 0.03 0.00 | 2.27 2.26", "B3 | -1.25 2.15 -0.12 | 0.02 -0.01 -0.02 | 0.03 0.00 | 2.28 2.27", "N4 | 0.00 -0.02 3.24 | 0.00 0.00 0.21 | 0.01 0.00 | -2.28 -2.30", "B4 | 0.00 1.43 3.23 | 0.00 -0.01 0.08 | 0.00 0.00 | 2.29 2.29"]}, "curves_in_HSE06": {"columns": "x | Q in u½Å | the cell's energy in eV above its own minimum, of C_B(0) | of C_B(-1). Brackets mark a point that the curve leaves out, as one charge's electrons are changing their state there or before it, and a dash one that wasn't obtained.", "points": ["-2.07 | -3.59 | 2.608 | –", "-1.72 | -2.99 | 1.468 | (1.328)", "-1.38 | -2.41 | 0.722 | (0.921)", "-0.56 | -0.97 | 0.057 | 0.570", "0.00 | 0.00 | 0.000 | 0.413", "0.25 | 0.43 | 0.025 | 0.294", "0.50 | 0.87 | 0.130 | 0.161", "0.75 | 1.30 | 0.365 | 0.048", "1.00 | 1.74 | 0.766 | 0.000", "1.44 | 2.51 | 1.943 | 0.207", "1.74 | 3.03 | 3.046 | 0.618", "2.09 | 3.63 | 4.601 | 1.400", "2.46 | 4.29 | 6.494 | 2.582"]}, "host_crystal": {"primitive_cell_Å": ["2.5040 0.0000 0.0000", "-1.2520 2.1685 0.0000", "0.0000 0.0000 6.6610"], "supercell_matrix": [[-2, 3, -1], [-2, 3, 1], [5, 3, -1]], "nearest_image_Å": 12.8, "means_over_directions_in_r²SCAN": {"optical_permittivity": 3.82, "static_permittivity": 5.16, "mean_longitudinal_optical_phonon_meV": 189}, "masses_of_one_band_and_valley_in_HSE06": {"electron": {"density_of_states": 1.2, "harmonic_mean": 0.63}, "hole": {"density_of_states": 2.4, "harmonic_mean": 1.3}}}, "run_times": ["HSE06 relaxation and search for lower electronic states in our DFT code, 3 runs (168 atoms): 17 to 18 s each on one H100.", "HSE06 in our DFT code: both charges' relaxations, the points of both curves, and the searches for lower electronic states (168 atoms): 107 s on one H100.", "HSE06 relaxation of the perfect supercell, and band edges in the primitive cell, in our DFT code (168 atoms): 11 s on one H200.", "HSE06 electron–phonon couplings with the band edges in our DFT code (168 atoms): 151 s on one H100.", "DD-r²SCAN in our DFT code: both charges' relaxations, the points of both curves, and the searches for lower electronic states (168 atoms): 209 s on one H100.", "DD-r²SCAN relaxation of the perfect supercell, and band edges in the primitive cell, in our DFT code (168 atoms): 18 s on one H200.", "HISS in our DFT code: both charges' relaxations, the points of both curves, and the searches for lower electronic states (168 atoms): 189 s on one H100.", "HISS relaxation of the perfect supercell, and band edges in the primitive cell, in our DFT code (168 atoms): 29 s on one H100.", "r²SCAN in our DFT code: both charges' relaxations, the points of both curves, and the searches for lower electronic states (168 atoms): 419 s on 32 vCPUs (AMD EPYC 9755).", "r²SCAN relaxation of the perfect supercell, and band edges in the primitive cell, in our DFT code (168 atoms): 11 s on 32 vCPUs (AMD EPYC)."]}